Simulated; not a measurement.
{"formula": "Sr2La4Sb3N2", "space_group": "I4/mmm", "property": "orbital make-up of the electronic states", "method": {"name": "r²SCAN+rVV10, with Löwdin's projections of the states", "program": "our DFT code", "known_error": "In our tests on 61 crystals, our DFT code and VASP agreed within 0.05 eV on a centre and 1 point on a share nine times in ten, but another choice of orbitals often changes a share by 10 to 60% of itself, and typically moves a centre by 0.1 eV, or by 0.3 for an early metal's d and 0.7 for a metal's p."}, "notes": ["Our DFT code projects the states on free atoms' orbitals, made orthogonal by Löwdin's method, and our own script averages over energy, so counts and shares are approximate.", "A shell's centre is the mean energy of the middle 80% of its filled states, over all its element's atoms, and its marks are the means around their 10% and 90% points. Its count includes its share of the bonds, so a formally empty shell has one too.", "What a shell has below the lowest energy that is counted, as in the 2s bands of N, O and F, is left out, so its count can be short.", "Energies are from the Fermi level, and states are counted down to −12 eV, or −17 for Sb 5s. A shell may have gaps between its marks, so its centre is a mean and needn't be a level. Weight in a distant band can pull a mark far out, and the centre too.", "Densities of states are of both spins, and are converged to about 5%, except beside narrow peaks and in dips. Those at the Fermi level are averaged over about 0.1 eV, so beside a steep edge they take in its tail.", "The rest of the states lies in shells that aren't named, such as most elements' outer s, or in no orbital, as between the atoms. Most metals' empty p shells aren't projected on, so their neighbours' counts and shares take in part of that weight.", "The empty d shell of Sr is projected on for the shares, and not for the counts.", "The d shells of Sr and La are wide enough to take in part of the neighbours' states, so their weight in the filled states and at the Fermi level can be too high.", "The f shell of La is empty in the free atom, so its count is mixed in from other states, and its weight in the filled states and at the Fermi level depends much on the projection.", "These states are calculated without spin–orbit coupling, which would split Sb 5p."], "structure": {"cell": {"a": 4.957, "c": 26.45}, "sites": [["Sr", "4e", 0, 0, 0.3033], ["La", "8g", 0, 0.5, 0.085], ["Sb", "2a", 0, 0, 0], ["Sb", "4e", 0, 0, 0.1748], ["N", "4e", 0, 0, 0.4007]], "relaxed_in": "r²SCAN+rVV10", "starting_structure": "a calculated one from the Alexandria database"}, "values": {"filled_shells": {"La 5d": {"electrons_per_atom": 1.8, "centre_eV": -2.58, "lower_mark_eV": -5.7, "upper_mark_eV": -0.8}, "La 4f": {"electrons_per_atom": 0.2, "centre_eV": -1.99, "lower_mark_eV": -3.3, "upper_mark_eV": -1.0}, "Sb 5s": {"electrons_per_atom": 1.6, "centre_eV": -9.02, "lower_mark_eV": -9.4, "upper_mark_eV": -8.6}, "Sb 5p": {"electrons_per_atom": 4.2, "centre_eV": -2.17, "lower_mark_eV": -3.2, "upper_mark_eV": -1.4}, "N 2p": {"electrons_per_atom": 4.0, "centre_eV": -2.51, "lower_mark_eV": -3.5, "upper_mark_eV": -1.5}}, "states_at_the_fermi_level_per_eV_per_atom": 0.26, "mean_states_per_eV_per_atom_in_ranges_from_the_fermi_level": {"−1.5 to 0 eV": 0.23, "−0.3 to 0 eV": 0.23, "0 to 0.3 eV": 0.27, "0 to 1.5 eV": 0.5}, "shares_at_the_fermi_level_percent": {"La 5d": 75, "Sb 5p": 9, "La 4f": 6, "Sr 4d": 4, "N 2p": 2, "the rest": 4}, "states_at_the_fermi_level_per_eV_per_atom_of_its_element": {"Sr 4d": 0.059, "La 5d": 0.54, "La 4f": 0.044, "Sb 5s": 0.002, "Sb 5p": 0.086, "N 2p": 0.029}}, "ground_state": {"method": "r²SCAN+rVV10", "program": "our DFT code", "energy_above_hull_meV_per_atom": 53, "magnetic_order": "none"}, "notes_on_the_results": {"notes": ["Within 1.5 eV of the Fermi level the density of states, per eV and atom and averaged over about 0.1 eV, is highest (1.04) at the upper end of that range. Unaveraged, it is under 0.002, as in a gap or a very light band, from about −0.85 to −0.55 eV."]}, "run_times": {"this_property": ["Our DFT code, r²SCAN+rVV10 single point with density of states, 2 runs (11 atoms, 7×7×7 k-mesh, 14×14×14 k-mesh for the density of states): 48 to 54 s each on 16 vCPUs (AMD EPYC).", "Of these, the runs added for the analysis of the shells (methods run: r²SCAN+rVV10) used 14 vCPU-minutes.", "Of these, the runs added for the analysis of the Fermi level (methods run: r²SCAN+rVV10) used 13 vCPU-minutes.", "A calculation may also rest on runs that weren't added for it."]}}